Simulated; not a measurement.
{"formula": "KV2O4(IO3)3", "space_group": "Ima2", "property": "the gap in a hybrid made for molecules, with unscreened exchange at long range", "method": {"name": "a long-range corrected hybrid, starting from the crystal as relaxed in r²SCAN", "program": "dft", "settings": {"hybrid": "CAM-B3LYP"}, "run_in": "CAM-B3LYP", "as_run": ["The DFT code calculated the crystal as relaxed in r²SCAN, with no atom moved, in CAM-B3LYP, which has 19% exact exchange at short range and 65% at long range, with parameters fitted to molecules."], "in_general": "CAM-B3LYP (Yanai et al., 2004) and LC-ωPBE (Vydrov and Scuseria, 2006) lack a crystal's screening. Spin–orbit coupling and zero-point motion are left out. Allowing for those, in our tests CAM-B3LYP's gaps were 1 to 3 eV too wide in semiconductors and main-group oxides, and LC-ωPBE's 4 to 5, reaching 5 and 7 with partly filled d shells. CAM-B3LYP was within about 1 eV in alkali halides and alkaline-earth fluorides. The DFT code gives the levels and the moments. Our own scripts find the band edges, taking levels between the k-mesh's points from a like hybrid of shorter range."}, "notes": ["The DFT code calculated the crystal as relaxed in r²SCAN, with no atom moved, in CAM-B3LYP, which has 19% exact exchange at short range and 65% at long range, with parameters fitted to molecules."], "values": {"band_gap_by_CAM-B3LYP_in_eV": 5.76}, "structure": {"cell": {"a": 13.806, "b": 10.267, "c": 8.093}, "sites": [["K", "4b", 0.25, 0.1064, 0.0047], ["V", "8c", 0.129, 0.017, 0.4594], ["I", "4b", 0.25, 0.7199, 0.2141], ["I", "8c", 0.0113, 0.2457, 0.2268], ["O", "4a", 0, 0, 0.5043], ["O", "4b", 0.25, 0.5191, 0.8795], ["O", "4b", 0.25, 0.6525, 0.4179], ["O", "8c", 0.0408, 0.1581, 0.9037], ["O", "8c", 0.1005, 0.11, 0.2551], ["O", "8c", 0.0973, 0.6597, 0.7982], ["O", "8c", 0.1496, 0.6175, 0.1309], ["O", "8c", 0.1531, 0.141, 0.5743]], "relaxed_in": "r²SCAN", "starting_structure": "a measured one from the Crystallography Open Database"}, "notes_on_the_results": {"notes": ["Band gap (CAM-B3LYP): 5.76 eV, direct, at the zone-boundary point k = (1, 0, 0). r²SCAN's own gap is 1.85 eV, and direct. Here k is in the reciprocal axes of the conventional cell."]}, "run_times": {"this_calculation": ["CAM-B3LYP single point (38 atoms, 3×3×3 k-mesh): 1.9 min on 32 vCPUs (AMD EPYC).", "The DFT code, double-range-separated hybrid single point with band energies (38 atoms, 3×3×3 k-mesh, bands at 6 k-points): 4.0 min on 32 vCPUs (AMD EPYC).", "Together these used 3.2 vCPU-hours."]}}